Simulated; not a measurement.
{"formula": "YInTe3", "space_group": "Ama2", "property": "band gap under pressure", "method": {"name": "r²SCAN+rVV10, from cells of slightly less and more volume with the shape and atoms relaxed, at 0 K", "program": "dft", "known_error": "In our tests of r²SCAN on nine mostly stiff crystals without moments, the gap's dE/d ln V was on average 1.0 eV from the measured one and its dE/dP 7 meV per GPa, though a soft crystal's error per GPa can be many times that."}, "notes": ["Its molecules, chains or layers are only weakly bound to one another, so the modulus, and any slope per GPa, is rough.", "The slopes leave out spin–orbit coupling, which can change them.", "The remaining notes are on the crystal's structure and ground state.", "Without spin–orbit coupling, a narrow gap in r²SCAN+rVV10 of a compound of Sb, Te, Hg or Tl can be too wide as well as too narrow.", "With spin–orbit coupling a gap in r²SCAN+rVV10 is usually too narrow, so it needn't be nearer the real one than the gap without."], "caution": "Some of these results are doubtful; see the notes after them.", "structure": {"cell": {"a": 4.418, "b": 23.582, "c": 7.241}, "sites": [["Y", "4b", 0.25, 0.1684, 0], ["In", "4b", 0.25, 0.3759, 0.0702], ["Te", "4b", 0.25, 0.0679, 0.7297], ["Te", "4b", 0.25, 0.2709, 0.2661], ["Te", "4b", 0.25, 0.3966, 0.6966]], "relaxed_in": "r²SCAN+rVV10", "starting_structure": "a calculated one from the Alexandria database"}, "values": {"gap_slope_with_pressure_meV_per_GPa": -87.1, "gap_slope_with_log_volume_eV": 1.3, "least_direct_gap_slope_with_log_volume_eV": null, "hydrostatic_bulk_modulus_GPa": 14.9}, "ground_state": {"method": "r²SCAN+rVV10", "program": "dft", "energy_above_hull_meV_per_atom": 41, "band_gap_eV": 1.07, "band_gap_with_spin_orbit_eV": 0.85, "magnetic_order": "none"}, "notes_on_the_results": {"notes": ["With 2% less and more volume (steps of 0.02 in ln V), and the shape and atoms relaxed, the pressure changes by +0.33 and −0.27 GPa, which is a bulk modulus of 14.9 GPa. Each 1% of volume changes a by 0.09%, b by 0.72% and c by 0.19%.", "The r²SCAN+rVV10 gap changes by −26 meV when squeezed and by +26 meV when stretched, so dE/d ln V is 1.30 eV and dE/dP is −87.1 meV per GPa.", "The least direct gap changes by −14 meV when squeezed and by +1 meV when stretched. Those make no single slope. The squeezed side alone gives a dE/d ln V of 0.71 eV and the stretched side 0.05, and neither counts as a result.", "In this method a strain lowers the structure's energy, so it is mechanically unstable, and these results are for it with its symmetry kept."]}, "run_times": {"this_property": ["r²SCAN+rVV10 relaxation in a fixed cell, 6 runs (10 atoms, 112 k-points): from 13 s (1 step) to 43 s (5 steps) on 16 vCPUs (AMD EPYC), summing to 3.0 min.", "r²SCAN+rVV10 single point with band energies, 3 runs (10 atoms, 32 k-points): from 25 s (bands at 31 k-points) to 26 s (bands at 26 k-points) on 4 vCPUs (AMD EPYC), summing to 76 s.", "Together these used 54 vCPU-minutes."]}}